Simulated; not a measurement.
{"formula": "Rb2TaBr4F2", "space_group": "C2/m", "property": "altermagnetism and spin splitting", "method": {"name": "r²SCAN+rVV10", "program": "dft", "known_error": "Its classing of a given order agreed with a second analysis for all 137 antiferromagnets in our tests, so it is as sure as the calculated order and structure."}, "notes": ["In the calculated order, spins are opposed in all of the Ta–Ta pairs at 6.95 Å and in none at 7.00 Å. The real crystal's pattern can be another.", "The values leave out spin–orbit coupling.", "The remaining notes are on the crystal's structure and ground state.", "Without a U, the gap in r²SCAN+rVV10 of a compound with moments on an open d shell can be several times too narrow.", "The magnetic orders were compared without spin–orbit coupling, which is strong on Ta, and can change which is lowest.", "r²SCAN+rVV10 can choose the wrong magnetic order, or give one to a crystal that really has none."], "values": {"is_altermagnet": false, "largest_spin_moment_within_a_sphere_μB": 0.33}, "structure": {"cell": {"a": 9.266, "b": 10.496, "c": 6.953, "beta": 130.28}, "sites": [["Rb", "4g", 0, 0.2116, 0], ["Ta", "2c", 0, 0, 0.5], ["Br", "4h", 0, 0.2483, 0.5], ["Br", "4i", 0.2893, 0, 0.9797], ["F", "4i", 0.1558, 0, 0.4098]], "relaxed_in": "r²SCAN+rVV10", "starting_structure": "a calculated one, made by putting other elements into a structure from the Materials Project or the Crystallography Open Database and relaxing it with the learned potential PET-OMat"}, "ground_state": {"method": "r²SCAN+rVV10", "program": "dft", "energy_above_hull_meV_per_atom": 16, "magnetic_order": "antiferromagnetic"}, "notes_on_the_results": {"notes": ["It isn't an altermagnet, since a translation takes one spin's atoms to the other's, which makes the two spins' bands the same at every k-point. None of the orders that were searched is one."]}}